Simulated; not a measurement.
{"material": "Hf0.5Zr0.5O2 with Ge on 6.25% of the cation sites, stress-free", "series": ["Hf0.5Zr0.5O2 with 2 X on cation sites, in a cell of 32 formula units, stress-free: the element X changes", "Hf0.5Zr0.5O2 with n Ge on cation sites, in a cell of 32 formula units, stress-free: the number n changes", "Fluorite oxides with 2 Ge on cation sites, in a cell of 32 formula units, stress-free: the host changes"], "method": "Plane-wave PAW DFT in our DFT code, with static nuclei, in a neutral periodic cell of 32 formula units, Hf15Zr15Ge2O64. Structures were searched with the learned potential PET-MAD, which also proposed the steps, and relaxed on r²SCAN+rVV10's forces at the k-point (¼, ¼, ¼). Values in r²SCAN, PBEsol and LDA are each relaxed again in that functional, on its own lattice, and HSE06's are single points on the r²SCAN+rVV10 structures. Energies, gaps and charges are taken on four k-points that include Γ, after a search for lower electronic states, which also tries spin in the main method, and in the others if the gap is narrow. A gap is between the last filled and the first empty level there, a defect's included. The smooth cutoff is centred at 570 eV, or 510 eV in HSE06. The cell's edges are free and its angles held, but for the monoclinic phase's own. The polar phase's long axis is a, its polar and spacer layers alternate along b, and its polar axis is c. Space groups are those of the pure oxides. Each phase was tested for a plateau by relaxing its atoms further, towards 0.001 eV/Å, and then its cell if they moved, and any fall of over 0.5 meV per formula unit was kept. The cations are in one fixed quasi-random arrangement. Coordinations are Hoppe's effective ones, with their weighted bond lengths. The search for the tetragonal phase leans against forms in which Hf and Zr lose their eighth bond, and of two searches for a sevenfold phase, one that keeps it whole is preferred to one that half collapses. Two cells' levels are lined up by the mean electrostatic potential at their O atoms. There is no vibrational, surface or interface energy.", "known_errors": ["The checks against measurements give mean differences, for r²SCAN+rVV10 unless another method is named. Our marks were set beforehand. A value's is in brackets, and changes between compositions or stresses have to be within 50% of their size, with 80% going the right way.", "The polar phase's lattice constants, against measured ones of HfO2 with Ce, Y or Zr and of ZrO2: 0.6% off on 16 values (mark 1%). This met our marks.", "The HSE06 gap, against a film of Hf0.5Zr0.5O2: 6% too high on 1 value (mark 10%). This met our marks.", "The tetragonal phase's energy over the monoclinic's at 0 K, against the heats of that change in hot HfO2 and ZrO2: 28% too high on 2 values (mark 30%); the change is 98% off. This missed our marks.", "Whether the dopants with which one lab found a high remanent polarisation (Y, La, Sr, Ba, Nd, Sm and Er) favour polar over monoclinic HfO2, at 6.25%, more than those with a low one (Al, Ga, In, Mg, Co and Ni): 42 of 42 pairs go the right way. This met our marks. The order within either group wasn't tested.", "Which way HfO2's phases move with more Y, Sr, Ba, Mg or Ce, against experiment: 5 of 6 go the right way. This met our marks. The wrong one is Mg's.", "Other dopants weren't checked, nor the effects of vacancies or strain.", "VASP's r²SCAN+rVV10 differs by 6% on 23 energies (of 36 meV per formula unit on average).", "In undoped crystals, on 33 energies (of 47 meV per formula unit on average), the differences from the RPA are 6% for r²SCAN+rVV10, 33% for r²SCAN, 13% for PBEsol, 35% for LDA and 50% for HSE06.", "A doped cell's stress-free phases are searched twice, the second time harder. So a lower form may remain.", "Another quasi-random arrangement of the dopants changed 84 energies between phases by 24% on average, and 28 meV per formula unit at most."], "energy_over_the_polar_phase_meV_per_formula_unit": {"monoclinic (P2₁/c)": {"r²SCAN+rVV10": -33.6, "r²SCAN": -48.3, "PBEsol": -50.5, "LDA": -40.2, "HSE06": -60.1, "methods_agree_on_the_sign": "yes"}, "antipolar orthorhombic (Pbca)": {"r²SCAN+rVV10": 8.2, "r²SCAN": 16.6, "PBEsol": 8.1, "LDA": 2.3, "HSE06": 21.1, "methods_agree_on_the_sign": "yes"}, "tetragonal (P4₂/nmc)": {"r²SCAN+rVV10": 2.6, "r²SCAN": 5.5, "PBEsol": 5.3, "LDA": -6.4, "HSE06": 2.7, "methods_agree_on_the_sign": "no"}}, "lowest_of_these": {"r²SCAN+rVV10": "monoclinic", "r²SCAN": "monoclinic", "PBEsol": "monoclinic", "LDA": "monoclinic", "HSE06": "monoclinic"}, "r²SCAN+rVV10_over_the_polar_phase_in_two_other_quasi_random_arrangements_searched_once_meV_per_formula_unit": [{"monoclinic": -34.5, "antipolar": 15.2, "tetragonal": 24.5, "Pbcn": 50.2}, {"monoclinic": -29.0, "antipolar": 10.5, "tetragonal": -4.5, "Pbcn": 48.3}], "changes": {"from": "Hf0.5Zr0.5O2, stress-free", "the monoclinic (P2₁/c) phase's energy over the polar phase's, in meV per formula unit": {"r²SCAN+rVV10": 5.3, "r²SCAN": 7.4, "PBEsol": 5.9, "LDA": 4.0, "HSE06": 5.5, "methods_agree_on_the_sign": "yes"}, "the antipolar orthorhombic (Pbca) phase's energy over the polar phase's, in meV per formula unit": {"r²SCAN+rVV10": 25.0, "r²SCAN": 29.6, "PBEsol": 22.1, "LDA": 18.2, "HSE06": 31.6, "methods_agree_on_the_sign": "yes"}, "the tetragonal (P4₂/nmc) phase's energy over the polar phase's, in meV per formula unit": {"r²SCAN+rVV10": -51.3, "r²SCAN": -50.9, "PBEsol": -45.2, "LDA": -45.6, "HSE06": -51.5, "methods_agree_on_the_sign": "yes"}, "the polar phase's gap, in eV": {"r²SCAN+rVV10": -0.18, "r²SCAN": -0.15, "PBEsol": -0.3, "LDA": -0.32, "HSE06": -0.17, "methods_agree_on_the_sign": "yes"}, "the polar phase's last filled and first empty levels, in eV": {"HSE06": [0.0, -0.17]}}, "phases": {"polar orthorhombic (Pca2₁)": {"search": "PET-MAD relaxed 51 starts, of which 51 kept this phase, and r²SCAN+rVV10 refined 3.", "r²SCAN+rVV10": {"a_b_c_A": [5.278, 5.018, 5.051], "volume_per_cation_site_A3": 33.44, "by_element": {"Ge": {"coordination": 5.5, "bond_A": 1.919, "bader_charge_e": 2.52}, "Hf": {"coordination": 6.5, "bond_A": 2.119, "bader_charge_e": 2.73}, "Zr": {"coordination": 6.6, "bond_A": 2.138, "bader_charge_e": 2.69}, "O": {"coordination": 3.2, "bond_A": 2.11, "bader_charge_e": -1.35}}, "mean_anion_shifts_from_fluorite_A": {"tetragonal_along_a": 0.384, "polar_along_c": 0.24, "antipolar_along_c": 0.269}, "rms_shift_from_the_pure_phase_A": 0.14}, "r²SCAN": {"a_b_c_A": [5.302, 5.028, 5.065]}, "PBEsol": {"a_b_c_A": [5.267, 5.014, 5.045]}, "LDA": {"a_b_c_A": [5.214, 4.977, 5.004]}, "gap_eV": {"r²SCAN+rVV10": 4.4, "r²SCAN": 4.43, "PBEsol": 3.73, "LDA": 3.73, "HSE06": 5.55}}, "monoclinic (P2₁/c)": {"search": "PET-MAD relaxed 51 starts, of which 51 kept this phase, and r²SCAN+rVV10 refined 2.", "r²SCAN+rVV10": {"a_b_c_A": [5.323, 5.103, 5.141], "angles_deg": [90.0, 90.0, 98.8], "volume_per_cation_site_A3": 34.5, "by_element": {"Ge": {"coordination": 5.6, "bond_A": 1.925, "bader_charge_e": 2.52}, "Hf": {"coordination": 6.6, "bond_A": 2.121, "bader_charge_e": 2.72}, "Zr": {"coordination": 6.5, "bond_A": 2.129, "bader_charge_e": 2.69}, "O": {"coordination": 3.3, "bond_A": 2.111, "bader_charge_e": -1.35}}}, "r²SCAN": {"a_b_c_A": [5.346, 5.119, 5.144], "angles_deg": [90.0, 90.0, 98.9]}, "PBEsol": {"a_b_c_A": [5.309, 5.098, 5.146], "angles_deg": [90.0, 90.0, 99.0]}, "LDA": {"a_b_c_A": [5.253, 5.054, 5.114], "angles_deg": [90.0, 90.0, 99.0]}, "gap_eV": {"r²SCAN+rVV10": 4.12, "r²SCAN": 4.17, "PBEsol": 3.46, "LDA": 3.46, "HSE06": 5.23}, "last_filled_and_first_empty_levels'_shifts_from_the_polar_phase_eV": {"HSE06": [0.06, -0.26]}}, "antipolar orthorhombic (Pbca)": {"search": "PET-MAD relaxed 51 starts, of which 51 kept this phase, and r²SCAN+rVV10 refined 4.", "r²SCAN+rVV10": {"a_b_c_A": [5.209, 5.005, 5.051], "volume_per_cation_site_A3": 32.92, "by_element": {"Ge": {"coordination": 5.7, "bond_A": 1.946, "bader_charge_e": 2.49}, "Hf": {"coordination": 6.8, "bond_A": 2.132, "bader_charge_e": 2.73}, "Zr": {"coordination": 6.8, "bond_A": 2.145, "bader_charge_e": 2.69}, "O": {"coordination": 3.4, "bond_A": 2.12, "bader_charge_e": -1.35}}}, "r²SCAN": {"a_b_c_A": [5.218, 5.019, 5.066]}, "PBEsol": {"a_b_c_A": [5.204, 5.0, 5.046]}, "LDA": {"a_b_c_A": [5.164, 4.961, 5.003]}, "gap_eV": {"r²SCAN+rVV10": 3.99, "r²SCAN": 3.98, "PBEsol": 3.38, "LDA": 3.42, "HSE06": 5.13}, "last_filled_and_first_empty_levels'_shifts_from_the_polar_phase_eV": {"HSE06": [0.11, -0.3]}}, "tetragonal (P4₂/nmc)": {"search": "PET-MAD relaxed 51 starts, of which 51 kept this phase, and r²SCAN+rVV10 refined 2.", "r²SCAN+rVV10": {"a_b_c_A": [5.199, 5.055, 5.054], "volume_per_cation_site_A3": 33.21, "by_element": {"Ge": {"coordination": 4.0, "bond_A": 1.796, "bader_charge_e": 2.49}, "Hf": {"coordination": 6.4, "bond_A": 2.128, "bader_charge_e": 2.74}, "Zr": {"coordination": 6.5, "bond_A": 2.142, "bader_charge_e": 2.7}, "O": {"coordination": 3.0, "bond_A": 2.097, "bader_charge_e": -1.35}}, "rms_shift_from_the_pure_phase_A": 0.18, "share_of_Hf_and_Zr_with_eight_bonds_of_those_that_vacancies_allow": 0.93}, "r²SCAN": {"a_b_c_A": [5.228, 5.068, 5.064]}, "PBEsol": {"a_b_c_A": [5.183, 5.049, 5.049]}, "LDA": {"a_b_c_A": [5.103, 5.006, 5.018]}, "gap_eV": {"r²SCAN+rVV10": 4.77, "r²SCAN": 4.76, "PBEsol": 4.2, "LDA": 4.16, "HSE06": 5.94}, "last_filled_and_first_empty_levels'_shifts_from_the_polar_phase_eV": {"HSE06": [-0.08, 0.31]}}, "non-polar orthorhombic (Pbcn)": {"search": "PET-MAD relaxed 51 starts, of which 51 kept this phase, and r²SCAN+rVV10 refined 2.", "not_found": "In r²SCAN+rVV10 it relaxed to a structure nearer to the tetragonal phase. It ended 0.18 Å rms from the pure tetragonal phase, with 0 atoms over 0.7 Å from its sites, and 7% of the way to the antipolar phase. That end lies at +2.6 meV per formula unit from the polar phase."}}, "r²SCAN+rVV10_structure_of_the_polar_phase": {"cell_A": [[10.555, 0.0, 0.0], [0.0, 10.035, 0.0], [0.0, 0.0, 10.101]], "fractional_positions": {"Ge": "0.0309 0.9951 0.0096; 0.2197 0.4972 0.2658", "Hf": "0.0167 0.0099 0.4992; 0.9793 0.2377 0.7516; 0.0090 0.5047 0.5028; 0.9865 0.7439 0.2559; 0.2647 0.2404 0.5025; 0.2618 0.7361 0.4914; 0.4874 0.2515 0.2539; 0.4800 0.2451 0.7501; 0.5220 0.5126 0.9947; 0.5168 0.5054 0.4983; 0.4875 0.7411 0.2471; 0.7279 0.0107 0.7477; 0.7645 0.2429 0.9955; 0.7670 0.2397 0.4955; 0.7692 0.7511 0.0007", "Zr": "0.9877 0.2349 0.2424; 0.0197 0.5082 0.0027; 0.9848 0.7476 0.7516; 0.2394 0.0085 0.2501; 0.2314 0.0047 0.7559; 0.2656 0.2533 0.0086; 0.2314 0.5096 0.7444; 0.2706 0.7367 0.0017; 0.5098 0.0103 0.0000; 0.5127 0.0090 0.4973; 0.4807 0.7415 0.7427; 0.7353 0.0079 0.2435; 0.7399 0.5064 0.2483; 0.7371 0.5112 0.7485; 0.7629 0.7450 0.5002", "O": "0.1410 0.1392 0.1261; 0.1165 0.1445 0.3781; 0.1346 0.1457 0.6310; 0.0873 0.1223 0.8831; 0.0755 0.4053 0.1829; 0.1826 0.4094 0.4258; 0.0651 0.4070 0.6747; 0.1794 0.4046 0.9192; 0.1609 0.6236 0.1357; 0.1092 0.6355 0.3756; 0.1316 0.6460 0.6240; 0.1147 0.6470 0.8806; 0.0694 0.9040 0.1677; 0.1770 0.9025 0.4192; 0.0659 0.9103 0.6732; 0.1797 0.9089 0.9362; 0.3907 0.1219 0.1298; 0.3644 0.1071 0.3775; 0.3835 0.1069 0.6275; 0.3513 0.1178 0.8787; 0.3166 0.3646 0.1866; 0.4321 0.3388 0.4325; 0.3160 0.3435 0.6754; 0.4325 0.3470 0.9288; 0.4102 0.6285 0.1057; 0.3497 0.5998 0.3517; 0.3817 0.6063 0.6110; 0.3652 0.6057 0.8656; 0.3243 0.8497 0.1725; 0.4286 0.8361 0.4259; 0.3110 0.8401 0.6710; 0.4259 0.8510 0.9135; 0.6406 0.1453 0.1226; 0.6151 0.1453 0.3717; 0.6328 0.1473 0.6223; 0.6009 0.1425 0.8736; 0.5718 0.4103 0.1735; 0.6802 0.4058 0.4244; 0.5654 0.4118 0.6779; 0.6855 0.4101 0.9233; 0.6504 0.6427 0.1230; 0.6106 0.6406 0.3726; 0.6336 0.6426 0.6215; 0.6154 0.6503 0.8725; 0.5690 0.9079 0.1739; 0.6801 0.9101 0.4241; 0.5649 0.9086 0.6725; 0.6807 0.9131 0.9279; 0.9007 0.0975 0.1013; 0.8670 0.1055 0.3649; 0.8838 0.1060 0.6160; 0.8404 0.1300 0.8543; 0.8239 0.3377 0.1729; 0.9306 0.3412 0.4215; 0.8184 0.3462 0.6678; 0.9328 0.3482 0.9249; 0.8985 0.6109 0.1285; 0.8620 0.6084 0.3777; 0.8851 0.6101 0.6267; 0.8654 0.6180 0.8782; 0.8196 0.8395 0.1819; 0.9316 0.8436 0.4280; 0.8153 0.8433 0.6799; 0.9351 0.8642 0.9313"}}, "run_times": ["one phase's search with PET-MAD, and its r²SCAN+rVV10 relaxations in our DFT code, 15 runs (96 atoms): 192 to 427 s each on 4 vCPUs (AMD EPYC).", "one phase's search with PET-MAD, and its r²SCAN+rVV10 relaxations in our DFT code, 5 runs (96 atoms): 261 to 378 s each on 8 vCPUs (AMD EPYC).", "tighter r²SCAN+rVV10 relaxations of the phases in our DFT code, 14 runs (96 atoms): 62 to 247 s each on 8 vCPUs (AMD EPYC, Intel Xeon).", "r²SCAN+rVV10 single points in our DFT code, with a search for lower electronic states and Bader charges (96 atoms): 1,364 s on 8 vCPUs (AMD EPYC).", "the phases, bands and saddle relaxed again in r²SCAN, in our DFT code, with steps from PET-MAD (96 atoms): 3,134 s on 4 vCPUs (AMD EPYC).", "tighter r²SCAN relaxations of the phases in our DFT code (96 atoms): 262 s on 8 vCPUs (AMD EPYC).", "r²SCAN single points in our DFT code, with a search for lower electronic states (96 atoms): 426 s on 8 vCPUs (AMD EPYC).", "the phases, bands and saddle relaxed again in PBEsol, in our DFT code, with steps from PET-MAD (96 atoms): 1,936 s on 4 vCPUs (AMD EPYC).", "tighter PBEsol relaxations of the phases in our DFT code (96 atoms): 224 s on 8 vCPUs (AMD EPYC).", "PBEsol single points in our DFT code, with a search for lower electronic states (96 atoms): 137 s on 8 vCPUs (AMD EPYC).", "the phases, bands and saddle relaxed again in LDA, in our DFT code, with steps from PET-MAD (96 atoms): 3,459 s on 4 vCPUs (AMD EPYC).", "tighter LDA relaxations of the phases in our DFT code (96 atoms): 164 s on 8 vCPUs (AMD EPYC).", "LDA single points in our DFT code, with a search for lower electronic states (96 atoms): 101 s on 8 vCPUs (AMD EPYC).", "HSE06 single points in our DFT code, with a search for lower electronic states (96 atoms): 69 s on one H200.", "r²SCAN+rVV10 single points in our DFT code, with a search for lower electronic states, 2 runs (96 atoms): 182 to 222 s each on 8 vCPUs (AMD EPYC).", "r²SCAN+rVV10 single points in our DFT code, with a search for lower electronic states (96 atoms): 91 s on 16 vCPUs (AMD EPYC).", "HSE06 single points in our DFT code, with a search for lower electronic states (96 atoms): 87 s on one H100."]}